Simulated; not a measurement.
{"formula": "Pd3Cu4Au4", "space_group": "Immm", "property": "relaxed structure and formation energy", "method": {"name": "r²SCAN", "program": "dft", "known_error": "On alloys and other crystals with few anions or none in our tests, it missed measured formation enthalpies by 0.05 eV per atom and volumes by 1.5% on average. Its competing phases and elements may have used any of our builds. Put on one zero, their energies agreed within 0.13 meV per atom in nine of ten, but about one magnetic run in fifty ended in another state."}, "notes": ["A learned potential took the relaxation's first steps, and DFT finished it. No distortion of lower symmetry was looked for, except any that an order of spins or orbitals brings, so the crystal may be unstable against one.", "The values with spin–orbit coupling rest on a further run, with no atom moved. All the others leave it out.", "The hull is built from a list of measured and predicted phases of these elements, in the same method. Most of those were relaxed by a learned potential and then loosely by DFT, which in a few left the potential's cell as it was.", "In our tests the cohesive energies of 22 transition metals missed by 0.4 eV per atom on average, and a compound carries its elements' errors in proportion.", "The states at the Fermi level are averaged over about 0.1 eV.", "A label such as Pd1 counts that element's sites, in the structure's order.", "The formation energy is relative to fcc Pd (ferromagnetic in r²SCAN, unlike the real metal; the moments lower that metal by about 10 meV per Pd atom), fcc Cu and fcc Au.", "Our list of phases has no other structure of this formula, so none was compared."], "structure": {"cell": {"a": 2.845, "b": 3.64, "c": 31.221}, "sites": [["Pd", "2a", 0, 0, 0], ["Pd", "4i", 0, 0, 0.3626], ["Cu", "4i", 0, 0, 0.0945], ["Cu", "4i", 0, 0, 0.2708], ["Au", "4i", 0, 0, 0.1871], ["Au", "4i", 0, 0, 0.4502]], "relaxed_in": "r²SCAN", "before_relaxation": {"source": "a calculated one from the Alexandria database", "space_group": "Immm", "cell": {"a": 2.885, "b": 3.679, "c": 31.618}, "sites": [["Pd", "2a", 0, 0, 0], ["Pd", "4i", 0, 0, 0.3627], ["Cu", "4i", 0, 0, 0.0944], ["Cu", "4i", 0, 0, 0.2708], ["Au", "4i", 0, 0, 0.1869], ["Au", "4i", 0, 0, 0.4504]]}}, "values": {"formation_energy_eV_per_atom": -0.093, "energy_above_hull_meV_per_atom": 38, "cohesive_energy_eV_per_atom": 3.87, "band_gap_eV": 0.0, "states_at_fermi_level_per_eV_per_atom": 0.32, "unenhanced_sommerfeld_coefficient_mJ_per_K2_per_mol_of_atoms": 0.75, "density_g_per_cm3": 13.98, "volume_Å3_per_atom": 14.7, "magnetic_order": "none", "formation_energy_with_spin_orbit_eV_per_atom": -0.102, "band_gap_with_spin_orbit_eV": 0.0, "states_at_fermi_level_with_spin_orbit_per_eV_per_atom": 0.33, "dimensions_of_bonding": 3, "is_polar": false, "nearest_neighbours_Å": {"Cu–Au": 2.61, "Pd–Cu": 2.67, "Pd–Au": 2.73}, "neighbours": {"Pd1": "8 Au at 2.78 Å, 2 Pd at 2.85 Å and 2 Cu at 2.95 Å [cuboctahedron]", "Pd2": "5 Cu (4 at 2.67 and 1 at 2.87 Å), 5 Au (1 at 2.73 and 4 at 2.78 Å) and 2 Pd at 2.85 Å [cuboctahedron]", "Cu1": "5 Pd (4 at 2.67 and 1 at 2.95 Å), 5 Au (4 at 2.70 and 1 at 2.89 Å) and 2 Cu at 2.85 Å [cuboctahedron]", "Cu2": "5 Au (1 at 2.61 and 4 at 2.66 Å), 6 Cu (4 at 2.65 and 2 at 2.85 Å) and 1 Pd at 2.87 Å [cuboctahedron]", "Au1": "6 Cu (1 at 2.61, 4 at 2.66 and 1 at 2.89 Å), 4 Pd at 2.78 Å and 2 Au at 2.85 Å [cuboctahedron]", "Au2": "4 Cu at 2.70 Å, 5 Pd (1 at 2.73 and 4 at 2.78 Å) and 3 Au (2 at 2.85 and 1 at 3.11 Å) [cuboctahedron]"}, "lowest_mixture_of_other_formulas": [{"formula": "PdCu2Au", "space_group": "I4/mmm", "share_of_atoms": 0.654, "formation_energy_eV_per_atom": -0.14, "structure_is_from": "OQMD"}, {"formula": "Pd3Au8", "space_group": "C2/m", "share_of_atoms": 0.2, "formation_energy_eV_per_atom": -0.099, "structure_is_from": "Alexandria"}, {"formula": "Pd3Cu2Au3", "space_group": "Immm", "share_of_atoms": 0.145, "formation_energy_eV_per_atom": -0.138, "structure_is_from": "OQMD"}], "energy_above_that_mixture_meV_per_atom": 38}, "notes_on_the_results": {"notes": ["No lower state came from starting with parallel spins."]}, "run_times": {"relaxation_and_ground_state": ["The learned potential PET-MAD, first guess at the structure, which DFT may not use (11 atoms): 16 s on 4 vCPUs (AMD EPYC).", "r²SCAN single point, 4 runs (11 atoms): from 15 s (240 k-points, light settings) to 33 s (240 k-points, spin-polarised, light settings) on 4 vCPUs (Intel Xeon), summing to 1.7 min.", "r²SCAN single point (11 atoms, 648 k-points): 11 s on 16 vCPUs (Intel Xeon).", "r²SCAN relaxation, 2 runs (11 atoms, 6 steps): 13 s (240 k-points) and 30 s (648 k-points) on 16 vCPUs (Intel Xeon).", "r²SCAN single point with band energies (11 atoms, 320 k-points, bands at 275 k-points): 24 s on 16 vCPUs (Intel Xeon).", "r²SCAN single point with density of states (11 atoms, 121 k-points, 968-point k-mesh for the density of states): 22 s on 16 vCPUs (Intel Xeon).", "r²SCAN+SOC single point with density of states (11 atoms, 121 k-points, 968-point k-mesh for the density of states): 1.7 min on 16 vCPUs (Intel Xeon).", "Together these used 62 vCPU-minutes."]}}